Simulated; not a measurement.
{"formula": "GeAs4Se8", "space_group": "F-43m", "property": "effective masses", "method": {"name": "r²SCAN+rVV10 without spin–orbit coupling or phonons, as the bare bands' conductivity masses, averaged over each edge's carriers at 300 K", "program": "The DFT code and BoltzTraP2 26.3.1", "known_error": "In our tests against HSE06 with spin–orbit coupling, r²SCAN's mean masses were 8% off for the electrons of 12 semiconductors and 13% off for the holes of nine, which were mostly too light."}, "notes": ["The distance to the next band is the least at one k-point, among the states within 0.1 eV of the edge.", "Spin–orbit coupling splits a degenerate valence top, and in our tests on nine cubic crystals made the holes' density-of-states mass 1.8 times lighter."], "caution": "The crystal's structure or ground state is in some doubt; see the notes after the results.", "values": {"electron_mass_mₑ": 0.21, "electron_density_of_states_mass_mₑ": 0.52, "effective_density_of_conduction_states_at_300_K_per_cm3": 9.4e+18, "conduction_bottom_at": "L", "distance_to_the_next_conduction_band_eV": 1.18, "hole_mass_mₑ": 0.56, "hole_density_of_states_mass_mₑ": 2.5, "effective_density_of_valence_states_at_300_K_per_cm3": 1e+20, "valence_top_at": "X", "distance_to_the_next_valence_band_eV": 0.0}, "structure": {"cell": {"a": 10.975}, "sites": [["Ge", "4a", 0, 0, 0], ["As", "16e", 0.3858, 0.3858, 0.3858], ["Se", "16e", 0.1242, 0.1242, 0.1242], ["Se", "16e", 0.6191, 0.6191, 0.6191]], "relaxed_in": "r²SCAN+rVV10", "starting_structure": "a calculated one from the Open Quantum Materials Database"}, "ground_state": {"method": "r²SCAN+rVV10", "program": "dft", "energy_above_hull_meV_per_atom": 47, "magnetic_order": "none"}, "notes_on_the_results": {"notes": ["Two bands meet at the valence top.", "The remaining notes are on the crystal's structure and ground state.", "At its size, the gap in r²SCAN+rVV10 is typically 20 to 40% too narrow, by our tests, and can be under half the real one."]}, "run_times": {"this_property": ["r²SCAN+rVV10 single point with band energies (13 atoms, 4×4×4 k-mesh, bands at 16 k-points): 22 s on 4 vCPUs (Intel Xeon).", "r²SCAN+rVV10 single point with band energies, 5 runs (13 atoms, 4×4×4 k-mesh): from 23 s (bands at 156 k-points) to 2.1 min (bands at 320 k-points) on 16 vCPUs, summing to 4.9 min.", "BoltzTraP2, band interpolation and Boltzmann transport (13 atoms, 4 bands, 417 irreducible k-points): 8 s on 4 vCPUs (Intel Xeon).", "Together these used 80 vCPU-minutes."]}}